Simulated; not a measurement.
{"material": "ZrO2 with Ga on 6.25% of the cation sites and compensating vacancies on 1.56% of the O sites, as a (001) film at -3% biaxial strain", "series": ["Fluorite oxides with 2 Ga on cation sites and 1 anion vacancy, in a cell of 32 formula units, as a (001) film at -3% strain: the host changes", "ZrO2 with 2 X on cation sites and 1 anion vacancy, in a cell of 32 formula units, as a (001) film at -3% strain: the element X changes", "ZrO2 with 2 Ga on cation sites and 1 anion vacancy, in a cell of 32 formula units, as a (001) film: the strain changes"], "method": "Plane-wave PAW DFT in our DFT code, with static nuclei, in a neutral periodic cell of 32 formula units, Zr30Ga2O63. Structures were searched with the learned potential PET-MAD, which also proposed the steps, and relaxed on r²SCAN+rVV10's forces at the k-point (¼, ¼, ¼). Values in r²SCAN, PBEsol and LDA are each relaxed again in that functional, on its own lattice, and HSE06's are single points on the r²SCAN+rVV10 structures. Energies, gaps and charges are taken on four k-points that include Γ, after a search for lower electronic states, which also tries spin in the main method, and in the others if the gap is narrow. A gap is between the last filled and the first empty level there, a defect's included. The smooth cutoff is centred at 570 eV, or 510 eV in HSE06. The film is a bulk cell with no surfaces, whose plane is held at this strain from the same composition's stress-free polar phase (positive is tensile). It can stretch and shear out of that plane. The polar phase's long axis is a, its polar and spacer layers alternate along b, and its polar axis is c. Space groups are those of the pure oxides. The starting state was tested for a plateau by relaxing its atoms further, towards 0.001 eV/Å, and then its cell if they moved, and any fall of over 0.5 meV per formula unit was kept. The reversed states and any minimum on a route weren't tested so. The cations are in one fixed quasi-random arrangement. Coordinations are Hoppe's effective ones, with their weighted bond lengths. The dopants' and vacancies' sites aren't searched again in the reversed state, so it can differ in energy. Uniform reversal is a climbing elastic band on which the rows of anions along c are held in step, as is the ions' net shift along a and b. The atoms are otherwise free. A barrier is its top over the starting state. That top wasn't tested for a second unstable direction, so a lower way may lie beside it. The polarisation is half the charge that a reversal moves along c, by Berry phases. Those phases, and the images' and the reversed state's energies, are at (¼, ¼, ¼). The steepest slope is the field along c at which the band's own path would run downhill throughout. Nothing is relaxed in a field, so it only estimates the intrinsic coercive field. Real films switch by nuclei and moving walls, at lower fields. The free path holds no atoms, and its barrier depends on the cell's size. It was searched with PET-MAD, on which its way between the saddles rests. The other methods have only the saddle that is highest in the main one.", "known_errors": ["The checks against measurements give mean differences, for r²SCAN+rVV10 unless another method is named. Our marks were set beforehand. A value's is in brackets, and changes between compositions or stresses have to be within 50% of their size, with 80% going the right way.", "The polarisation by the tetragonal route, against spontaneous ones inferred from Y-doped HfO2 films: 12% off on 3 values (mark 20%). This met our marks.", "That polarisation, against √3 times the remanent one of (111) HfO2 films with Ce, Y or Zr: 2.1 times as large on 5 values (mark 20%); the changes are 46% off; 2 of 2 go the right way. This missed our marks. A remanent value counts only the part of a film that is polar and switches.", "The steepest slope of a uniform reversal's energy against its polarisation, on the route where it's least, against the coercive fields along c of (111) HfO2 films with Ce, Y or Zr: 7.7 times as large on 5 values (mark 50%). This missed our marks. Films switch by nuclei and moving walls.", "Barriers have no measured values. Other dopants weren't checked, nor the effects of vacancies or strain.", "VASP's r²SCAN+rVV10 differs by 4% on 22 barriers (of 74 meV per formula unit on average).", "In undoped crystals, on 24 barriers (of 106 meV per formula unit on average), the differences from the RPA are 5% for r²SCAN+rVV10, 7% for r²SCAN, 5% for PBEsol, 9% for LDA and 12% for HSE06.", "The free path is searched twice, the second time harder, and the lower sound one is kept. ", "Our DFT code warns that the Berry phases' mesh is coarse, but 2×2×4 k-points changed 15 polarisations by 0.3% at most.", "Another quasi-random arrangement of the dopants changed 48 uniform barriers by 11% on average, and 37 meV per formula unit at most."], "doubts": ["Some of these results are doubtful; see the notes after them."], "starting_state": {"r²SCAN+rVV10": {"a_b_c_A": [5.103, 4.899, 5.178], "angles_deg": [90.4, 90.4, 90.0], "volume_per_cation_site_A3": 32.36, "by_element": {"Ga": {"coordination": 5.3, "bond_A": 1.962, "bader_charge_e": 2.03}, "Zr": {"coordination": 6.7, "bond_A": 2.12, "bader_charge_e": 2.68}, "O": {"coordination": 3.4, "bond_A": 2.108, "bader_charge_e": -1.34}}, "mean_anion_shifts_from_fluorite_A": {"tetragonal_along_a": 0.323, "polar_along_c": 0.26, "antipolar_along_c": 0.26}, "mean_stress_in_the_plane_GPa": -14.2}, "gap_eV": {"r²SCAN+rVV10": 4.14, "HSE06": 5.27}}, "uniform_reversal": {"by the tetragonal structure": {"motion": "The threefold oxygens go back through their fluorite sites, and the same layers end polar.", "barrier_meV_per_formula_unit": {"r²SCAN+rVV10": 57.0, "r²SCAN": 55.3, "PBEsol": 52.0, "HSE06": 52.6}, "polarisation_uC_per_cm2": {"r²SCAN+rVV10": 54.3, "r²SCAN": 53.2, "PBEsol": 54.8, "LDA": 53.8}, "steepest_slope_as_a_field_there_and_back_MV_per_cm": {"r²SCAN+rVV10": [11.1, 7.2], "r²SCAN": [9.8, 6.5], "PBEsol": [10.5, 6.3], "LDA": [13.6, 8.9]}, "reversed_state's_energy_meV_per_formula_unit": {"r²SCAN+rVV10": 39.9, "r²SCAN": 39.2, "PBEsol": 37.9, "LDA": 42.4}, "r²SCAN+rVV10": {"band": "It began as a straight one by the undistorted tetragonal structure, since a band by way of the relaxed tetragonal minimum was higher.", "anions'_mean_travel_against_the_cations_A": 0.534, "effective_charge_of_an_anion_over_that_travel_e": -2.09, "images": {"charge_switched_uC_per_cm2": [0.0, 7.1, 14.5, 22.8, 32.4, 43.9, 57.4, 69.7, 80.3, 89.4, 96.7, 102.6, 108.6], "energy_meV_per_formula_unit": [0.0, 5.2, 14.9, 19.3, 12.1, -0.4, 4.9, 29.6, 50.3, 57.3, 53.4, 45.1, 39.9], "largest_force_left_eV_per_A": 0.04}}, "top": {"r²SCAN+rVV10": {"a_b_c_A": [5.103, 4.899, 5.181], "angles_deg": [89.7, 89.9, 90.0], "volume_per_cation_site_A3": 32.38, "by_element": {"Ga": {"coordination": 5.8, "bond_A": 2.014, "bader_charge_e": 2.04}, "Zr": {"coordination": 6.5, "bond_A": 2.114, "bader_charge_e": 2.68}, "O": {"coordination": 3.3, "bond_A": 2.108, "bader_charge_e": -1.34}}, "mean_anion_shifts_from_fluorite_A": {"tetragonal_along_a": 0.291, "polar_along_c": -0.173, "antipolar_along_c": -0.161}, "mean_stress_in_the_plane_GPa": -15.2}, "gap_eV": {"r²SCAN+rVV10": 4.11, "HSE06": 5.23}}}, "with the layers changing roles": {"motion": "The spacer layers turn polar as the polar ones turn into spacers. Halfway is the Pbcn structure, or the tetragonal one where the antipolar shift vanishes.", "barrier_meV_per_formula_unit": {"r²SCAN+rVV10": 41.9, "r²SCAN": 39.7, "PBEsol": 39.7, "HSE06": 37.5}, "polarisation_uC_per_cm2": {"r²SCAN+rVV10": 52.6, "r²SCAN": 51.4, "PBEsol": 53.2}, "steepest_slope_as_a_field_there_and_back_MV_per_cm": {"r²SCAN+rVV10": [10.1, 6.1], "r²SCAN": [8.6, 5.0], "PBEsol": [9.9, 6.0]}, "reversed_state's_energy_meV_per_formula_unit": {"r²SCAN+rVV10": 33.6, "r²SCAN": 32.1, "PBEsol": 32.4}, "antipolar_shift_near_halfway_A": {"r²SCAN+rVV10": 0.02, "r²SCAN": 0.02, "PBEsol": 0.02}, "r²SCAN+rVV10": {"note": "A structure on the way lies below both polar states, so they're only metastable against it.", "anions'_mean_travel_against_the_cations_A": 0.519, "effective_charge_of_an_anion_over_that_travel_e": -2.08, "images": {"charge_switched_uC_per_cm2": [0.0, 12.2, 23.9, 34.0, 42.3, 47.6, 51.1, 53.7, 59.3, 68.2, 78.8, 88.0, 105.3], "energy_meV_per_formula_unit": [0.0, 9.8, 16.6, 9.4, -0.6, -5.0, -5.8, -5.3, 0.0, 15.7, 35.4, 42.0, 33.6], "largest_force_left_eV_per_A": 0.03}}, "top": {"r²SCAN+rVV10": {"a_b_c_A": [5.103, 4.899, 5.182], "angles_deg": [90.1, 89.3, 90.0], "volume_per_cation_site_A3": 32.39, "by_element": {"Ga": {"coordination": 5.0, "bond_A": 1.946, "bader_charge_e": 2.02}, "Zr": {"coordination": 6.5, "bond_A": 2.114, "bader_charge_e": 2.68}, "O": {"coordination": 3.3, "bond_A": 2.103, "bader_charge_e": -1.34}}, "mean_anion_shifts_from_fluorite_A": {"tetragonal_along_a": 0.298, "polar_along_c": -0.166, "antipolar_along_c": 0.158}, "mean_stress_in_the_plane_GPa": -15.4}, "gap_eV": {"r²SCAN+rVV10": 3.94, "HSE06": 5.04}}}, "across the cation planes": {"motion": "The threefold oxygens go on through a plane of cations, by the Pbcm structure. That moves charge the opposite way to the other two routes.", "barrier_meV_per_formula_unit": {"r²SCAN+rVV10": 88.3, "r²SCAN": 98.5, "PBEsol": 89.5, "LDA": 90.7, "HSE06": 114.6}, "polarisation_uC_per_cm2": {"r²SCAN+rVV10": 69.3, "r²SCAN": 69.7, "PBEsol": 69.3, "LDA": 72.4}, "steepest_slope_as_a_field_there_and_back_MV_per_cm": {"r²SCAN+rVV10": [12.0, 9.5], "r²SCAN": [13.0, 10.3], "PBEsol": [12.3, 10.3], "LDA": [12.9, 11.1]}, "reversed_state's_energy_meV_per_formula_unit": {"r²SCAN+rVV10": 13.3, "r²SCAN": 12.7, "PBEsol": 11.7, "LDA": 13.8}, "r²SCAN+rVV10": {"anions'_mean_travel_against_the_cations_A": 0.737, "effective_charge_of_an_anion_over_that_travel_e": -1.93, "images": {"charge_switched_uC_per_cm2": [0.0, 7.8, 17.8, 30.6, 46.8, 63.9, 81.7, 99.6, 116.9, 130.5, 138.6], "energy_meV_per_formula_unit": [0.0, 6.0, 28.0, 53.4, 74.9, 84.1, 88.1, 74.4, 43.1, 20.1, 13.3], "largest_force_left_eV_per_A": 0.03}}, "top": {"r²SCAN+rVV10": {"a_b_c_A": [5.103, 4.899, 5.163], "angles_deg": [89.5, 89.9, 90.0], "volume_per_cation_site_A3": 32.27, "by_element": {"Ga": {"coordination": 5.2, "bond_A": 1.964, "bader_charge_e": 2.0}, "Zr": {"coordination": 6.2, "bond_A": 2.114, "bader_charge_e": 2.67}, "O": {"coordination": 3.1, "bond_A": 2.092, "bader_charge_e": -1.33}}, "mean_anion_shifts_from_fluorite_A": {"tetragonal_along_a": 0.378, "polar_along_c": 0.691, "antipolar_along_c": 0.684}, "mean_stress_in_the_plane_GPa": -8.8}, "gap_eV": {"r²SCAN+rVV10": 3.83, "HSE06": 4.97}}}}, "easiest_uniform_route": {"r²SCAN+rVV10": "with the layers changing roles", "r²SCAN": "with the layers changing roles", "PBEsol": "with the layers changing roles", "HSE06": "with the layers changing roles"}, "lowest_free_path_found": {"search": "PET-MAD relaxed 14 paths, towards 3 reversed states. The one that was kept, by its r²SCAN+rVV10 top, began as the route across the cation planes, taken by single rows of oxygen. It has 4 high summits in PET-MAD, of which r²SCAN+rVV10 refined 1.", "barrier_meV_per_formula_unit": {"r²SCAN+rVV10": 27.6, "r²SCAN": 29.1, "PBEsol": 26.8, "LDA": 29.0, "HSE06": 32.7}, "PET-MAD": {"deepest_well_on_the_way_under_both_polar_states_meV_per_formula_unit": 38}, "r²SCAN+rVV10": {"barrier_eV_per_cell": 0.88, "barrier_over_the_lowest_uniform_one": 0.66, "rows_of_oxygen_at_the_top": {"under a fifth of the way": 7, "on their way": 1, "over four fifths of the way": 0}}, "top": {"r²SCAN+rVV10": {"a_b_c_A": [5.103, 4.899, 5.18], "angles_deg": [89.5, 89.5, 90.0], "volume_per_cation_site_A3": 32.38, "by_element": {"Ga": {"coordination": 5.2, "bond_A": 1.974, "bader_charge_e": 2.02}, "Zr": {"coordination": 6.6, "bond_A": 2.118, "bader_charge_e": 2.68}, "O": {"coordination": 3.3, "bond_A": 2.105, "bader_charge_e": -1.34}}, "mean_anion_shifts_from_fluorite_A": {"tetragonal_along_a": 0.335, "polar_along_c": 0.351, "antipolar_along_c": 0.361}, "mean_stress_in_the_plane_GPa": -13.2}, "gap_eV": {"r²SCAN+rVV10": 3.98, "HSE06": 5.12}}}, "changes": {"from": "ZrO2 with Ga on 6.25% of the cation sites and compensating vacancies on 1.56% of the O sites, as a (001) film at 0% biaxial strain", "the barrier to uniform reversal with the layers changing roles, in meV per formula unit": {"r²SCAN+rVV10": 15.9, "r²SCAN": 16.3, "PBEsol": 13.3, "HSE06": 14.1, "methods_agree_on_the_sign": "yes among these, but there is no value in LDA"}, "the barrier to uniform reversal across the cation planes, in meV per formula unit": {"r²SCAN+rVV10": -40.5, "r²SCAN": -44.8, "PBEsol": -40.8, "LDA": -34.6, "HSE06": -48.4, "methods_agree_on_the_sign": "yes"}, "the barrier on the lowest free path found, in meV per formula unit": {"r²SCAN+rVV10": 4.9, "r²SCAN": 8.7, "PBEsol": 4.1, "LDA": 4.6, "HSE06": 13.1, "methods_agree_on_the_sign": "yes", "note": "The two paths lead to different reversed states, by different routes, which the methods can rank differently."}, "the polarisation that reverses across the cation planes, in μC/cm²": {"r²SCAN+rVV10": -2.3, "r²SCAN": -3.4, "PBEsol": -1.4, "LDA": 1.2, "methods_agree_on_the_sign": "no"}}, "r²SCAN+rVV10_structure_at_the_top_with_the_layers_changing_roles": {"cell_A": [[10.206, 0.0, 0.0], [0.0, 9.798, 0.0], [0.121, -0.011, 10.363]], "fractional_positions": {"Ga": "0.0045 0.0031 0.0192; 0.2252 0.5031 0.2762", "Zr": "0.0122 0.9883 0.5304; 0.9971 0.2464 0.2678; 0.9890 0.2486 0.7833; 0.0076 0.4986 0.0291; 0.0150 0.4880 0.5255; 0.9953 0.7557 0.2680; 0.9788 0.7535 0.7718; 0.2392 0.0026 0.2747; 0.2581 0.0178 0.7545; 0.2595 0.2695 0.0416; 0.2653 0.2650 0.5252; 0.2390 0.4942 0.7788; 0.2572 0.7507 0.0280; 0.2612 0.7440 0.5164; 0.5032 0.9931 0.0310; 0.5100 0.9891 0.5273; 0.4926 0.2566 0.2823; 0.4864 0.2612 0.7877; 0.5119 0.4945 0.0341; 0.5172 0.4914 0.5307; 0.4884 0.7468 0.2765; 0.4833 0.7562 0.7786; 0.7397 0.9927 0.2799; 0.7351 0.9931 0.7786; 0.7598 0.2517 0.0321; 0.7657 0.2530 0.5290; 0.7465 0.4942 0.2785; 0.7379 0.4896 0.7803; 0.7597 0.7611 0.0324; 0.7614 0.7534 0.5245", "O": "0.1592 0.1252 0.1365; 0.0778 0.0993 0.3709; 0.1692 0.1020 0.6025; 0.0833 0.0748 0.8639; 0.1086 0.3767 0.1520; 0.1518 0.3662 0.3967; 0.1138 0.3548 0.6547; 0.1341 0.3654 0.9037; 0.1599 0.6182 0.1399; 0.0830 0.6081 0.3761; 0.1699 0.5980 0.6213; 0.0919 0.6366 0.8891; 0.1013 0.8717 0.1094; 0.1435 0.8592 0.3904; 0.1159 0.8613 0.6645; 0.4136 0.1524 0.1219; 0.3357 0.1379 0.3778; 0.4105 0.1336 0.6399; 0.3234 0.1610 0.8759; 0.3569 0.4030 0.1668; 0.4052 0.3731 0.4158; 0.3644 0.3879 0.6580; 0.3854 0.3978 0.9079; 0.4159 0.6563 0.1084; 0.3341 0.6269 0.3667; 0.4208 0.6435 0.6202; 0.3286 0.6500 0.8671; 0.3539 0.8911 0.1473; 0.3918 0.8789 0.3965; 0.3615 0.8809 0.6408; 0.3677 0.8954 0.8956; 0.6616 0.1010 0.1223; 0.5816 0.1027 0.3747; 0.6695 0.0964 0.6175; 0.5734 0.0978 0.8696; 0.6120 0.3604 0.1531; 0.6500 0.3605 0.4015; 0.6132 0.3533 0.6539; 0.6362 0.3572 0.9058; 0.6637 0.6051 0.1230; 0.5865 0.6016 0.3715; 0.6775 0.5948 0.6168; 0.5758 0.5970 0.8635; 0.6049 0.8612 0.1503; 0.6398 0.8583 0.4005; 0.6104 0.8554 0.6505; 0.6323 0.8577 0.9020; 0.9164 0.1362 0.1109; 0.8324 0.1461 0.3673; 0.9209 0.1407 0.6241; 0.8249 0.1496 0.8659; 0.8618 0.3811 0.1509; 0.8987 0.3838 0.3994; 0.8654 0.3839 0.6545; 0.8889 0.3895 0.9026; 0.9082 0.6397 0.1248; 0.8372 0.6467 0.3683; 0.9209 0.6438 0.6197; 0.8290 0.6453 0.8720; 0.8551 0.8805 0.1591; 0.8933 0.8862 0.4018; 0.8591 0.8853 0.6516; 0.8956 0.8908 0.9075"}}, "notes_on_the_results": {"doubts": ["In LDA, the reversed state of the route with the layers changing roles relaxed to a structure nearer to the tetragonal phase. It ended 0.14 Å rms from the pure tetragonal phase, with 0 atoms over 0.7 Å from its sites, and 12% of the way to the polar phase.", "In PET-MAD the free path passes through a structure 38 meV per formula unit below both polar states. The barrier that is given counts from the start, and the climb out of that structure is larger."]}, "run_times": ["tighter r²SCAN+rVV10 relaxations of the phases in our DFT code, 6 runs (95 atoms): 51 to 74 s each on 8 vCPUs (AMD EPYC, AMD EPYC 9755).", "one route's r²SCAN+rVV10 relaxations and elastic bands in our DFT code, with starts and steps from PET-MAD, 4 runs (95 atoms): 702 to 1,178 s each on 8 vCPUs (AMD EPYC 9755).", "a search for paths with PET-MAD, and its r²SCAN+rVV10 saddles in our DFT code, 2 runs (95 atoms): 1,014 to 1,485 s each on 16 vCPUs (Intel Xeon 6975P-C).", "r²SCAN+rVV10 single points in our DFT code, with a search for lower electronic states and Bader charges (95 atoms): 1,543 s on 8 vCPUs (AMD EPYC 9755).", "the phases, bands and saddle relaxed again in r²SCAN, in our DFT code, with steps from PET-MAD (95 atoms): 1,596 s on 8 vCPUs (AMD EPYC 9755).", "tighter r²SCAN relaxations of the phases in our DFT code (95 atoms): 261 s on 8 vCPUs (AMD EPYC 9755).", "r²SCAN single points in our DFT code, with a search for lower electronic states (95 atoms): 782 s on 8 vCPUs (AMD EPYC 9755).", "the phases, bands and saddle relaxed again in PBEsol, in our DFT code, with steps from PET-MAD (95 atoms): 1,118 s on 8 vCPUs (AMD EPYC 9755).", "tighter PBEsol relaxations of the phases in our DFT code (95 atoms): 210 s on 8 vCPUs (AMD EPYC 9755).", "PBEsol single points in our DFT code, with a search for lower electronic states (95 atoms): 222 s on 8 vCPUs (AMD EPYC 9755).", "the phases, bands and saddle relaxed again in LDA, in our DFT code, with steps from PET-MAD (95 atoms): 1,360 s on 8 vCPUs (AMD EPYC 9755).", "tighter LDA relaxations of the phases in our DFT code (95 atoms): 162 s on 8 vCPUs (AMD EPYC 9755).", "LDA single points in our DFT code, with a search for lower electronic states (95 atoms): 156 s on 8 vCPUs (AMD EPYC 9755).", "HSE06 single points in our DFT code, with a search for lower electronic states (95 atoms): 56 s on one H100.", "r²SCAN+rVV10 single points in our DFT code, with a search for lower electronic states and Berry phases (95 atoms): 1,772 s on 8 vCPUs (AMD EPYC 9755).", "r²SCAN single points in our DFT code, with a search for lower electronic states and Berry phases (95 atoms): 1,803 s on 8 vCPUs (AMD EPYC 9755).", "PBEsol single points in our DFT code, with a search for lower electronic states and Berry phases (95 atoms): 491 s on 8 vCPUs (Intel Xeon 6975P-C).", "LDA single points in our DFT code, with a search for lower electronic states and Berry phases (95 atoms): 234 s on 8 vCPUs (AMD EPYC 9755)."]}